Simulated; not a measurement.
{"formula": "Dy2O3", "space_group": "C2/m", "property": "point defect", "of": {"defect": "S on O's site", "site": ["O", "2a", 0, 0, 0]}, "method": {"name": "r²SCAN supercell at one k-point, searched from several starting structures in PBEsol, corrected for its size, and set against HSE06's band edges", "program": "VASP 6.6.1, with our DFT code for the band edges and the permittivity, and pydefect 0.10.1 for the correction", "known_error": "This sort of defect wasn't checked systematically, but donors' levels deeper than 0.1 eV were 0.4 eV from measured ones on average, and anion vacancies' 0.6 eV; formation energies were 0.5 eV off for Schottky and Frenkel pairs, nearly all in halides, and a like calculation of neutral oxygen vacancies was 0.8 eV off."}, "notes": ["Aligned by the mean electrostatic potential, HSE06's valence-band top lies 0.72 eV below r²SCAN's, and its conduction-band bottom 0.26 eV above r²SCAN's, whose gap is 4.58 eV with the supercell's settings. The 4f electrons of Dy are held in the core, so any band edge, level or trapping that they would bring is left out. Unless it is said below, a deep level stays put while those edges move, so its depth changes by that edge's shift.", "The remaining notes are on the crystal's structure and ground state.", "Dy is calculated as trivalent, with its 4f electrons held in the core, so their moment and levels are left out. Its PAW file is pslibrary's, regenerated with an added f projector that was set by agreement with VASP.", "The gap in r²SCAN is usually too narrow, but the 4f levels that are left out, above all Pr's and Tb's, can really lie inside a wide gap, and make the real one narrower still."], "caution": "Some of these results are doubtful; see the notes after them.", "values": {"host_band_gap_eV": 5.56, "stable_charges": [3, 2, 1, 0, -2], "further_charges_may_be_stable": true, "transition_levels": [{"charges": "+3/+2", "above_valence_band_eV": 0.47, "below_conduction_band_eV": 5.09}, {"charges": "+2/+1", "above_valence_band_eV": 0.77, "below_conduction_band_eV": 4.79}, {"charges": "+1/0", "above_valence_band_eV": 0.85, "below_conduction_band_eV": 4.71}, {"charges": "0/-2", "above_valence_band_eV": 5.38, "below_conduction_band_eV": 0.18}], "formation_energy_with_fermi_level_at_valence_band_top_eV": {"+3": -0.83, "+2": -0.36, "+1": 0.41, "0": 1.26, "-2": 12.02}, "formation_energy_with_fermi_level_in_mid_gap_eV": 1.26, "growth_for_these_energies": {"favours_the_defect": "most", "chemical_potentials_from_elements_at_0_K_eV": {"S": -0.63, "O": -2.26}, "in_equilibrium_with": ["solid Dy₂O₂S from the Materials Project"]}, "unpaired_electrons": {"+3": 1, "+2": 0, "+1": 1, "0": 0, "-2": 0}, "capture_of_a_carrier": {"charge_before": 1, "captures": "electron", "zero_phonon_line_eV": 4.71, "relaxation_energy_eV": 0.57, "mean_phonon_energy_meV": 47, "huang_rhys_factor": 12.2, "classical_barrier_to_nonradiative_capture_eV": 7.44, "emission_peak_if_radiative_eV": 4.14, "emission_width_at_300_K_eV": 0.46}}, "structure": {"cell": {"a": 13.91, "b": 3.486, "c": 8.596, "beta": 100.07}, "sites": [["Dy", "4i", 0.135, 0, 0.487], ["Dy", "4i", 0.1907, 0, 0.1373], ["Dy", "4i", 0.4669, 0, 0.1869], ["O", "2a", 0, 0, 0], ["O", "4i", 0.0287, 0, 0.6564], ["O", "4i", 0.2941, 0, 0.3764], ["O", "4i", 0.3251, 0, 0.0299], ["O", "4i", 0.3721, 0, 0.7175]], "relaxed_in": "r²SCAN", "starting_structure": "a calculated one from the Open Quantum Materials Database"}, "ground_state": {"method": "r²SCAN", "program": "our DFT code", "energy_above_hull_meV_per_atom": 27, "magnetic_order_without_4f_moments": "none"}, "notes_on_the_results": {"notes": ["Charges from +4 to −2 were calculated, in a supercell of 75 atoms whose images lie 10.2 Å apart. There, at one mean-value k-point, away from Γ, VASP relaxed 23 defect structures with PBEsol, and then, with r²SCAN, the best at each charge that the defect held. A relaxation stops, often at its first step in the second functional, once it is predicted to gain under 4 meV more in the first or 8 meV in the second, and that gain is counted. One that runs out of steps may have up to 50 meV left. The size correction (after Kumagai and Oba) uses a static permittivity of 18 to 28 by axis. Of three sites it is on the one that is lowest at a charge of 0, by 1.29 and 1.98 eV in PBEsol. Its other charges were started only there, and on another site its levels may differ. Of the five sites that O has, only three were calculated.", "The level (0/−2) is where those two charges cross, but the charge −1 may be stable between them, since its hole might trap itself in so polar a crystal, and no distortion that would trap it was calculated. The charge of 0 may not be stable at all, since the state at a charge of −1 may lie lower.", "At a charge of 0, it has 6 Dy at 2.68 to 2.73 Å and 6 O at 3.04 to 3.10 Å, where O had 6 Dy at 2.47 to 2.71 Å and 6 O at 3.04 Å. At a charge of +1, with one unpaired electron, it has 6 Dy at 2.71 to 2.80 Å and 10 O at 3.01 to 3.27 Å, where O had 6 Dy at 2.47 to 2.71 Å and 10 O at 3.04 to 3.25 Å. At a charge of +2, it has 1 O at 1.74 Å and 2 Dy at 2.65 to 2.70 Å, where O had 6 Dy at 2.47 to 2.71 Å (of which 4 Dy are now 2.70 to 3.08 Å away), and lies 0.4 Å off the site, and one O atom has moved 0.9 Å towards the defect's site. At a charge of −2, it has 6 Dy at 2.67 to 2.74 Å and 8 O at 3.04 to 3.25 Å, where O had 6 Dy at 2.47 to 2.71 Å and 8 O at 3.04 to 3.25 Å. At a charge of +3, with one unpaired electron and 54% of the atoms' spin on one O and one S, it has 1 O at 1.69 Å and 2 Dy at 2.67 Å, where O had 6 Dy at 2.47 to 2.71 Å (of which 4 Dy are now 2.71 to 3.20 Å away), and lies 0.5 Å off the site, and one O atom has moved 0.9 Å towards the defect's site.", "At a charge of +1 the defect can capture an electron from the conduction-band bottom, which frees 4.71 eV. The atoms then move, by 2.1 amu^½ Å in mass-weighted distance, and give 0.57 eV to phonons, so the emission peaks at 4.14 eV. Of that relaxation, 0.34 eV is the correction for the cell's size, mostly for the ions' polarisation beyond it. The motion and its forces are only those within the cell. By the forces that set off that motion, the phonons' mean energy is 47 meV, and so the Huang–Rhys factor is 12. That makes the band 0.39 eV wide at half its height in the cold, and 0.46 eV at 300 K. The two states' parabolas cross 7.4 eV up, which is the classical barrier to capture without light. Any error in HSE06's gap passes into these energies. Stiff modes rule the phonons' mean energy, so the Huang–Rhys factor is a lower bound. In our tests in GaN, this method's emission peaks were 0.15 to 0.9 eV too low.", "These further numbers aren't settled. With a calculated band mass of 1.4 free-electron masses, a hydrogen-like model would bind the hole at a charge of −1 by roughly 0.17 eV.", "With the Fermi level at the valence-band top, the formation energy is 0.53 eV at a charge of +4. By these runs that charge is never stable, and in a larger cell the defect may not keep it.", "O₂ is taken as no richer than at 1000 K and 1 bar, and all else is at 0 K. With the Fermi level less than 0.28 eV above the valence-band top its energy is below zero, so it would form until it had pushed the Fermi level back.", "The level (+3/+2) lies inside r²SCAN's own valence band, and would leave the gap if it moved with that edge to HSE06's. The level (0/−2) lies inside r²SCAN's own conduction band, and would leave the gap if it moved with that edge to HSE06's. By this method, the last hole at a charge of +3 is bound hardly more deeply, if at all, than one that traps itself in the perfect crystal, which gains 0.50 eV with its self-interaction avoided. So it may belong or pass to the host, and that charge may not be stable. The charge +1 is stable by only 0.04 eV, which is within this method's error, so it may not be stable at all. An electron that might trap itself beside it wasn't sought. Only the nearest neighbours are listed, so longer bonds may be left out. HSE06 often makes so wide a gap too narrow, by a few tenths of an eV or, in the widest, by over 2 eV, so levels may lie further from one edge or both than is given, and one just inside the true gap may be missed. The edges' error also passes into the formation energies of charged states, and of those with a shallow or localised carrier.", "The remaining notes are on the crystal's structure and ground state.", "The crystal lies 27 meV per atom above another structure of this formula, one from the Materials Project in space group Ia-3."]}, "run_times": {"this_property": ["Our DFT code, r²SCAN single point (15 atoms, 60 k-points): 9 s on 4 vCPUs (AMD EPYC).", "Our DFT code, HSE06 single point with band energies (15 atoms, 36 k-points, bands at 4 k-points): 94 s on 16 vCPUs (AMD EPYC).", "Our DFT code, r²SCAN single point with band energies (15 atoms, 108 k-points, bands at 4 k-points): 11 s on 4 vCPUs (AMD EPYC).", "Our DFT code, r²SCAN DFPT Γ-point phonons, permittivity and Born charges with their ground state (15 atoms, 60 k-points, 80-point k-mesh for the field's response in a reduced basis, 192-point k-mesh for the sum of the electric susceptibility): 12 min on 16 vCPUs (Intel Xeon).", "pydefect, finite-size charge corrections, 33 runs: 2 to 8 s each on 4 vCPUs, summing to 1.7 min.", "Its runs, timed or not, include those on the perfect crystal, and any on an element, but not those behind its hull of competing phases."]}}